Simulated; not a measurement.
{"formula": "CrN", "space_group": "Fm-3m", "property": "altermagnetism and spin splitting", "method": {"name": "r²SCAN", "program": "dft", "known_error": "Its classing of a given order agreed with a second analysis for all 137 antiferromagnets in our tests, so it is as sure as the calculated order and structure."}, "notes": ["These values belong to the calculated collinear order, which may well not be the real one, and another order would have others.", "In the calculated order, spins are opposed in half of the Cr–Cr pairs at 2.93 Å and in 2/3 at 4.14 Å. The real crystal's pattern can be another.", "The remaining notes are on the crystal's structure and ground state.", "r²SCAN can choose the wrong magnetic order, or give one to a crystal that really has none."], "caution": "The crystal's structure or ground state is in some doubt; see the notes after the results.", "values": {"is_altermagnet": false, "largest_spin_moment_within_a_sphere_μB": 2.33}, "measured": ["Measured: ordered moment 2.4 μB (for Cr, in the orthorhombic phase below the Néel point, by neutron diffraction)."], "structure": {"cell": {"a": 4.142}, "sites": [["Cr", "4a", 0, 0, 0], ["N", "4b", 0.5, 0.5, 0.5]], "relaxed_in": "r²SCAN", "starting_structure": "a measured one from the Crystallography Open Database"}, "ground_state": {"method": "r²SCAN", "program": "dft", "energy_above_hull_meV_per_atom": 0, "magnetic_order": "antiferromagnetic"}, "notes_on_the_results": {"notes": ["It isn't an altermagnet, since a translation takes one spin's atoms to the other's, which makes the two spins' bands the same at every k-point. None of the orders that were searched is one.", "The remaining notes are on the crystal's structure and ground state.", "In its magnetic order, a distortion strains the crystal by up to 1.7% and shifts atoms by up to 0.08 Å, which is averaged out in the structure that is given.", "Calculated moments can open a gap as narrow as this crystal's in one that is really a metal, as r²SCAN's do in TaSe₂, though a real gap may also be wider."]}}